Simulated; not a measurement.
{"formula": "ErIrGa", "space_group": "Pnma", "property": "plasma frequency and Fermi velocity", "method": {"name": "r²SCAN", "program": "Our DFT code and BoltzTraP2 26.3.1", "known_error": "In our tests on 28 metals, its plasma frequencies missed the measured ones by 13% in the median and were mostly too high, most of all in the magnets Fe and FeSn, at 1.7 and 2.6 times the measured."}, "notes": ["BoltzTraP2 interpolated the bands from 415 irreducible k-points. The sums over the Fermi surface are at 300 K, without spin–orbit coupling. The plasma frequency is Drude's, unscreened. All electrons are taken to have one mean free path λ, which isn't calculated. Correlations that make electrons heavier are left out.", "The remaining notes are on the crystal's structure and ground state.", "Er is calculated as trivalent, with its 4f electrons held in the core, so their moment and levels are left out. Its PAW file is pslibrary's, regenerated with an added f projector that was set by agreement with VASP.", "The ground state's values with spin–orbit coupling are our DFT code's without it, plus the changes that VASP finds in r²SCAN, since our DFT code can't add it with our PAW files that hold 4f electrons in the core."], "structure": {"cell": {"a": 6.736, "b": 4.269, "c": 7.701}, "sites": [["Er", "4c", 0.0244, 0.25, 0.1867], ["Ir", "4c", 0.2683, 0.25, 0.887], ["Ga", "4c", 0.1544, 0.25, 0.5673]], "relaxed_in": "r²SCAN", "starting_structure": "a calculated one from the Materials Project"}, "values": {"plasma_frequency_eV": 3.67, "rms_fermi_velocity_1e5_m_per_s": 4.34, "resistivity_times_mean_free_path_1e-16_ohm_m2": 16.8, "lowest_plasma_frequency_eV": 2.19, "highest_plasma_frequency_eV": 4.75, "resistivity_times_mean_free_path_along_best_axis_1e-16_ohm_m2": 10.5, "resistivity_times_mean_free_path_along_worst_axis_1e-16_ohm_m2": 40.7}, "ground_state": {"method": "r²SCAN", "program": "our DFT code", "energy_above_hull_meV_per_atom": 0, "magnetic_order_without_4f_moments": "none"}, "notes_on_the_results": {"notes": ["The plasma frequency is 4.75 eV along b, 3.62 along a and 2.19 along c, with a root mean square of 3.67. On their own k-mesh, these sums have 0.50 states per eV and atom at the Fermi level.", "The resistivity times λ is 10.5 × 10⁻¹⁶ Ω m² along b, 17.1 along a and 40.7 along c, with a harmonic mean of 16.8."]}, "run_times": {"this_property": ["Our DFT code, r²SCAN single point with band energies, 5 runs (12 atoms, 224 k-points): from 11 s (bands at 69 k-points) to 20 s (bands at 415 k-points) on 16 vCPUs (AMD EPYC), summing to 77 s.", "BoltzTraP2, band interpolation and Boltzmann transport, 3 runs (12 atoms, 8 bands): from 6 s (69 irreducible k-points) to 11 s (415 irreducible k-points) on 4 vCPUs (Intel Xeon), summing to 26 s.", "Together these used 22 vCPU-minutes."]}}